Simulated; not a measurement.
{"formula": "C4HF3N2O", "space_group": "P2_1/c", "property": "band gap", "method": {"name": "HSE06, without phonons or spin–orbit coupling, but for the values that name the coupling", "program": "dft", "known_error": "In our tests on crystals of molecules or rare-gas atoms, HSE06's gap was 2 to 4.6 eV narrower than our G₀W₀'s and 3.8 narrower than one measured band gap, though 0.3 above one edge of absorption."}, "notes": ["Coordinates of k are in the reciprocal axes of the conventional cell."], "values": {"band_gap_eV": 4.18, "gap_type": "direct", "valence_top_at": "zone-boundary point k = (0, 0.5, 0)", "conduction_bottom_at": "zone-boundary point k = (0, 0.5, 0)", "least_direct_gap_eV": 4.18, "band_gap_with_spin_orbit_eV": 4.18}, "structure": {"cell": {"a": 10.381, "b": 4.783, "c": 9.694, "beta": 99.47}, "sites": [["C", "4e", 0.1572, 0.0526, 0.4476], ["C", "4e", 0.2003, 0.2197, 0.5582], ["C", "4e", 0.2387, 0.6712, 0.9219], ["C", "4e", 0.326, 0.1733, 0.6434], ["H", "4e", 0.4793, 0.6101, 0.163], ["O", "4e", 0.3693, 0.1779, 0.2449], ["N", "4e", 0.3498, 0.726, 0.9962], ["N", "4e", 0.3909, 0.5538, 0.1033], ["F", "4e", 0.0424, 0.0898, 0.3672], ["F", "4e", 0.1279, 0.0726, 0.093], ["F", "4e", 0.1946, 0.6576, 0.3169]], "relaxed_in": "r²SCAN+rVV10", "starting_structure": "a measured one from the Crystallography Open Database"}, "ground_state": {"method": "r²SCAN+rVV10", "program": "dft", "energy_above_hull_meV_per_atom": 325, "band_gap_eV": 3.26, "magnetic_order": "none"}, "notes_on_the_results": {"notes": ["Spin–orbit coupling doesn't change the gap in r²SCAN on this structure, and so is taken not to change HSE06's.", "The remaining notes are on the crystal's structure and ground state.", "Its volume ends 5% smaller than in the measured structure from which it began. The calculation leaves out thermal and zero-point expansion."]}, "run_times": {"this_property": ["HSE06 single point with band energies (44 atoms, 12 k-points, bands at 7 k-points): 48 s on 16 vCPUs (Intel Xeon).", "r²SCAN single point, 2 runs (44 atoms): 5 s (24 k-points) and 10 s (80 k-points) on 16 vCPUs (AMD EPYC).", "r²SCAN single point with band energies, 2 runs (44 atoms, 24 k-points): 7 s (bands at 12 k-points) and 22 s (bands at 57 k-points) on 16 vCPUs.", "r²SCAN+SOC single point with band energies (44 atoms, 24 k-points, with a search for the band edges over many further k-points): 17 s on 16 vCPUs (AMD EPYC).", "Together these used 29 vCPU-minutes.", "Of these, the runs added for a study of the band edges with spin–orbit coupling (methods run: r²SCAN, r²SCAN+SOC) used 16 vCPU-minutes.", "A calculation may also rest on runs that weren't added for it."]}}